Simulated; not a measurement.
{"formula": "NiCr11S16", "space_group": "C2/m", "property": "relaxed structure and formation energy", "method": {"name": "r²SCAN", "program": "dft", "known_error": "On magnetic metals in our tests, it missed measured formation enthalpies by 0.08 eV per atom and volumes by 2% on average. Its competing phases and elements may have used any of our builds. Put on one zero, their energies agreed within 0.13 meV per atom in nine of ten, but about one magnetic run in fifty ended in another state."}, "notes": ["A learned potential took the relaxation's first steps, and DFT finished it. No distortion of lower symmetry was looked for, except any that an order of spins or orbitals brings, so the crystal may be unstable against one.", "The hull is built from a list of measured and predicted phases of these elements, in the same method. Most of those were relaxed by a learned potential and then loosely by DFT, which in a few left the potential's cell as it was.", "In our tests the cohesive energies of 22 transition metals missed by 0.4 eV per atom on average, and a compound carries its elements' errors in proportion.", "The states at the Fermi level are averaged over about 0.1 eV.", "A label such as Cr1 counts that element's sites, in the structure's order.", "Without a U, r²SCAN can turn an insulating sulfide or selenide with moments into a metal, as r²SCAN did GaV₄S₈ in our tests, though most such metals had no gap in HSE06 either.", "r²SCAN can give a metal moments that are too large, or that the real one lacks, and can choose the wrong order.", "r²SCAN's large moments on Cr made several metals' volumes over 5% too large in our tests."], "caution": "Some of these results are doubtful; see the notes after them.", "structure": {"cell": {"a": 12.645, "b": 3.467, "c": 21.321, "beta": 95.23}, "sites": [["Ni", "2a", 0, 0, 0], ["Cr", "2d", 0, 0.5, 0.5], ["Cr", "4i", 0.0632, 0, 0.3183], ["Cr", "4i", 0.1902, 0, 0.9318], ["Cr", "4i", 0.2523, 0, 0.2483], ["Cr", "4i", 0.3063, 0, 0.5722], ["Cr", "4i", 0.4406, 0, 0.1777], ["S", "4i", -0.0099, 0, 0.1111], ["S", "4i", 0.1052, 0, 0.7469], ["S", "4i", 0.1405, 0, 0.5036], ["S", "4i", 0.2434, 0, 0.3614], ["S", "4i", 0.2606, 0, 0.1352], ["S", "4i", 0.3601, 0, 0.9943], ["S", "4i", 0.391, 0, 0.7559], ["S", "4i", 0.4874, 0, 0.6148]], "relaxed_in": "r²SCAN", "before_relaxation": {"source": "a calculated one from the Alexandria database", "space_group": "C2/m", "cell": {"a": 12.38, "b": 3.402, "c": 21.056, "beta": 95.91}, "sites": [["Ni", "2a", 0, 0, 0], ["Cr", "2d", 0, 0.5, 0.5], ["Cr", "4i", 0.0619, 0, 0.3241], ["Cr", "4i", 0.1841, 0, 0.9293], ["Cr", "4i", 0.2512, 0, 0.2482], ["Cr", "4i", 0.3168, 0, 0.5741], ["Cr", "4i", 0.4392, 0, 0.1705], ["S", "4i", 0.0012, 0, 0.1099], ["S", "4i", 0.1071, 0, 0.7476], ["S", "4i", 0.1445, 0, 0.504], ["S", "4i", 0.2445, 0, 0.3627], ["S", "4i", 0.2562, 0, 0.1362], ["S", "4i", 0.3572, 0, 0.9956], ["S", "4i", 0.3909, 0, 0.7559], ["S", "4i", 0.4998, 0, 0.6135]]}}, "values": {"formation_energy_eV_per_atom": -0.987, "energy_above_hull_meV_per_atom": 14, "cohesive_energy_eV_per_atom": 4.21, "band_gap_eV": 0.0, "states_at_fermi_level_per_eV_per_atom": 0.22, "unenhanced_sommerfeld_coefficient_mJ_per_K2_per_mol_of_atoms": 0.51, "density_g_per_cm3": 4.08, "volume_Å3_per_atom": 16.62, "magnetic_order": "ferrimagnetic", "kind_of_order_is_decided_in_this_method": false, "net_moment_μB_per_formula_unit": 10.0, "dimensions_of_bonding": 3, "is_polar": false, "nearest_neighbours_Å": {"Cr–S": 2.36, "Ni–S": 2.38}, "neighbours": {"Ni": "6 S (2 at 2.38 and 4 at 2.47 Å) and 2 Cr at 2.92 Å [NiS₆ octahedron, angles 87 to 93°]", "Cr1 and Cr4": "6 S at 2.42 to 2.50 Å and 2 Cr at 2.93 to 3.01 Å [CrS₆ octahedron, angles 85 to 95°]", "Cr2, Cr5 and Cr6": "6 S at 2.36 to 2.50 Å and 1 Cr at 2.93 to 3.01 Å [CrS₆ octahedron, angles 82 to 96°]", "Cr3": "6 S at 2.36 to 2.46 Å and 1 Ni at 2.92 Å [CrS₆ octahedron, angles 85 to 94°]", "S1": "3 Cr (2 at 2.36 and 1 at 2.38 Å) and 1 Ni at 2.38 Å", "S2, S3 and S7": "5 Cr at 2.43 to 2.50 Å", "S4, S5 and S8": "4 Cr at 2.36 to 2.47 Å", "S6": "3 Cr (1 at 2.42 and 2 at 2.46 Å) and 2 Ni at 2.47 Å"}, "shortest_distances_of_other_pairs_Å": {"Ni–Ni": 3.47}, "lowest_mixture_of_other_formulas": [{"formula": "Cr2S3", "space_group": "R-3", "share_of_atoms": 0.714, "formation_energy_eV_per_atom": -1.044, "structure_is_from": "the Materials Project"}, {"formula": "Cr3S4", "space_group": "C2/m", "share_of_atoms": 0.25, "formation_energy_eV_per_atom": -1.019, "structure_is_from": "the Materials Project"}, {"formula": "Ni", "share_of_atoms": 0.036}], "energy_above_that_mixture_meV_per_atom": 14}, "notes_on_the_results": {"notes": ["Through its 6 S, Ni shares faces with 2 Cr, edges with 2 Ni, and corners with 12 Cr. Through its 6 S, each Cr shares faces with 0 to 1 Ni and 0 to 2 Cr, edges with 2 to 6 Cr, and corners with 0 to 4 Ni and 2 to 12 Cr (Cr–S–Cr 126 to 134°).", "The formation energy is relative to ferromagnetic fcc Ni, antiferromagnetic bcc Cr and orthorhombic S₈.", "Another structure of this formula, one from the Materials Project in space group P-1, lies 1 meV per atom below the crystal, which counts as a tie, and its volume is about 2% larger.", "The magnetic order is undecided, since the lowest states are too close to rank with confidence.", "Against the structure on which the magnetic orders were first compared, the lowest one's relaxation strains the crystal by up to 1.9% and shifts atoms by up to 0.09 Å."]}, "run_times": {"relaxation_and_ground_state": ["The learned potential PET-OMat, first guess at the structure, which DFT may not use (28 atoms): 8 s on 4 vCPUs (Intel Xeon).", "r²SCAN single point (28 atoms, 40 k-points, spin-polarised): 3.4 min on 16 vCPUs (AMD EPYC).", "r²SCAN relaxation, 7 runs (spin-polarised): from 43 s (28 atoms, 90 k-points, 7 steps) to 3.1 min (56 atoms, 48 k-points, 6 steps) on 16 vCPUs, summing to 14 min.", "r²SCAN single point, 68 runs (spin-polarised): from 14 s (28 atoms, 90 k-points, light settings) to 2.3 min (28 atoms, 192 k-points) on 16 vCPUs, summing to 59 min.", "r²SCAN single point with band energies, 2 runs (28 atoms, 192 k-points, spin-polarised): 50 s (bands at 15 k-points) and 2.3 min (bands at 169 k-points) on 16 vCPUs (AMD EPYC).", "Together these used 21 vCPU-hours."]}}